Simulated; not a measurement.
{"subject": "a clean grain boundary", "material": "Al (fcc)", "boundary": "Σ5 (430)/(100)[001] asymmetric tilt boundary", "method": "Plane-wave PAW DFT in our DFT code, at 0 K, without vibrations or spin–orbit coupling. The cell is a periodic bicrystal of 75 atoms, with two equivalent boundaries about 15 Å apart. r²SCAN relaxed its atoms (to 0.01 eV/Å, from a shaken start in place of the program's test for saddles) and its third vector, with the other two held at r²SCAN's bulk lattice. The boundary's energy is the bicrystal's excess over the perfect crystal, on the same k-points in the plane. The work of separation is the energy to part one boundary into two faces in the same repeat, so it has no plastic work and no larger reconstruction. The faces are as the cut leaves them, and may keep part of the boundary. r²SCAN relaxed the faces on a coarser mesh, and their energy is on the bicrystal's. The values in PBEsol and RPBE are single points on r²SCAN's structures, scaled evenly to each method's own bulk volume. The bicrystal's mesh has 150 k-points, a Gaussian smearing of 0.15 eV is extrapolated to none, and the smooth cutoff's middle is 450 eV in r²SCAN, 450 eV in PBEsol and 450 eV in RPBE. The search for lower electronic states was on for these energies.", "search": "Potentials only proposed the structures. 1,701 trials, many with annealing, varied the grains' slide and the boundary's number of atoms, in repeats of up to 2 coincidence cells. Most ran on the learned potential NEP89, and the learned potential PET-MAD ranked the best. The first two searches, which were independent, ended on the same energy. r²SCAN relaxed 3 candidates, and this is the lowest that ended soundly, or the simplest within 0.003 J/m² plus 0.7% of it. The cut is the weakest that the potential found among 41 flat and wavy ones.", "lab_check": "This sort missed its lab check, of clean boundaries in metals. The median of three of our higher-energy boundaries stood for a polycrystal. The energies were measured hot, and ours are at 0 K. Works of separation are unchecked.", "our_tests": "These are of samples from all our crystals. Of 62 boundaries searched again, about three times as long and from other seeds, 4 fell by 3 to 5% in energy and no other by over 1%. In 30, grains 1.7 times as thick changed the energy by 1.3% on average (at most 6.5%), and the excess volume by 0.03 Å (10% of its mean). Relaxing 13 again, with no symmetry and the program's own tolerances and test for saddles, left 12 within 0.5%, while one grain of the other transformed. On six, VASP's r²SCAN was within 3% of our DFT code's in the work of separation, and in the energy within 4%, or 0.003 J/m² for a twin of 0.02.", "geometry": {"disorientation_deg": 36.9, "lower_grain's_directions": {"x": "[001]", "y": "[3-40]"}, "r²SCAN_lattice_constants_A": [3.995, 3.995, 3.995], "in_series": ["the misorientation of the (310) twin, on other planes through [001], at 18.4° (the plane's inclination to (310))"]}, "boundary_energy_J_m2": {"r²SCAN": 0.678, "PBEsol": 0.579, "RPBE": 0.509}, "work_of_separation_J_m2": {"r²SCAN": 1.59, "PBEsol": 1.75, "RPBE": 1.33}, "agreement": "The methods agree on the sign of the boundary's energy, and span 25% of r²SCAN's value. The methods agree on the sign of the work of separation, and span 26% of r²SCAN's value.", "r²SCAN_plain_faces": {"about": "r²SCAN relaxed the perfect crystal's slab, 14 Å thick or more and in its smallest repeat, at the flat cut on this plane that the potential found weakest. Where the grains' planes differ, it's the mean of their two slabs. The work to those faces is the work of that cleaving less the boundary's energy.", "work_of_cleaving_the_perfect_crystal_J_m2": 2.22, "work_of_separation_to_those_faces_J_m2": 1.54}, "r²SCAN_form": {"about": "A bond joins atoms within 3.41 Å. An atom is disturbed if its nearest shells, of twelve or more atoms, lie, as a root mean square, over a tenth of the shortest bond from their places in either grain. A hole's radius is the distance from its middle to the nearest nucleus. Counts are for one boundary.", "excess_volume_A3_per_A2": 0.44, "repeat_in_coincidence_cells": 1, "repeat's_area_A2": 39.9, "the_boundary's_plane_is": "no mirror or glide plane", "disturbed_atoms_per_nm2": 25.1, "net_bonds_missing_per_nm2": 15.0, "bonds_cut_in_separation_per_nm2": 37.6, "shortest_distances_A": {"bicrystal": {"Al–Al": 2.55}, "bulk": {"Al–Al": 2.82}}, "roomiest_hole's_radius_A": {"bicrystal": 2.3, "bulk": 2.0}}, "r²SCAN_sites": {"about": "The 12 most disturbed of the boundary's unlike sites, and then the bulk's.", "columns": ["element", "height_over_the_boundary_A", "in_each_repeat", "bonds", "shortest_bond_A", "mean_bond_A", "voronoi_volume_A3"], "rows": [["Al", -0.92, 1, 11, 2.7, 2.86, 17.3], ["Al", 0.33, 1, 14, 2.88, 3.1, 20.2], ["Al", 1.13, 1, 10, 2.58, 2.81, 16.9], ["Al", -0.78, 1, 10, 2.55, 2.76, 15.9], ["Al", -1.42, 1, 10, 2.58, 2.82, 17.4], ["Al", 1.3, 1, 10, 2.55, 2.75, 16.1], ["Al", 1.02, 1, 11, 2.74, 2.86, 17.5], ["Al", 1.03, 1, 10, 2.79, 2.84, 18.4], ["Al", -2.17, 1, 11, 2.77, 2.84, 17.3], ["Al", -2.53, 1, 11, 2.79, 2.83, 16.9], ["Al", -1.72, 1, 12, 2.69, 2.86, 16.4], ["Al", 2.92, 1, 12, 2.72, 2.89, 16.9], ["Al", "bulk", null, 12, 2.82, 2.82, 15.9]]}, "r²SCAN_other_forms": [{"repeat_in_coincidence_cells": 2, "boundary_energy_J_m2": 0.679, "excess_volume_A3_per_A2": 0.45}, {"repeat_in_coincidence_cells": 2, "boundary_energy_J_m2": 0.693, "excess_volume_A3_per_A2": 0.43}], "r²SCAN_structure": {"about": "The relaxed bicrystal, in Cartesian Å. One boundary lies at z = 15.42, and the other at about -1.", "cell": [[3.995, 0.0, 0.0], [1.997, 9.987, 0.0], [1.924, -3.444, 30.847]], "atoms": ["Al 4.01 1.05 0.10", "Al 4.01 3.74 0.39", "Al 4.01 6.62 0.85", "Al 4.01 9.40 1.20", "Al 2.01 2.20 1.60", "Al 2.01 4.97 2.11", "Al 2.01 7.80 2.44", "Al 4.00 0.60 2.86", "Al 4.00 3.39 3.25", "Al 4.00 6.20 3.64", "Al 4.00 8.99 4.03", "Al 2.00 1.80 4.44", "Al 2.00 4.59 4.86", "Al 2.00 7.40 5.24", "Al 4.00 0.20 5.64", "Al 4.00 2.99 6.05", "Al 4.00 5.80 6.45", "Al 4.00 8.59 6.85", "Al 2.00 1.40 7.25", "Al 2.00 4.19 7.65", "Al 5.99 6.99 8.05", "Al 3.99 -0.20 8.46", "Al 3.99 2.59 8.86", "Al 3.99 5.39 9.24", "Al 3.99 8.19 9.66", "Al 1.99 0.99 10.06", "Al 1.99 3.78 10.46", "Al 5.99 6.59 10.85", "Al 3.99 -0.60 11.24", "Al 3.99 2.19 11.66", "Al 3.99 5.01 11.99", "Al 3.99 7.78 12.50", "Al 1.99 0.59 12.90", "Al 1.99 3.37 13.25", "Al 5.98 6.24 13.71", "Al 3.98 -1.05 14.00", "Al 3.98 1.70 14.50", "Al 3.98 4.70 14.64", "Al 3.97 7.39 15.76", "Al 5.97 5.31 16.44", "Al 1.97 1.30 16.45", "Al 3.97 -0.67 16.55", "Al 3.97 3.23 16.73", "Al 5.96 7.27 18.35", "Al 1.97 -0.75 18.43", "Al 3.97 5.34 18.45", "Al 5.96 3.27 18.55", "Al 3.97 1.25 18.56", "Al 3.96 7.28 20.42", "Al 5.96 5.30 20.47", "Al 3.96 -0.75 20.48", "Al 3.96 3.28 20.50", "Al 5.96 1.26 20.50", "Al 5.96 7.28 22.46", "Al 3.96 5.29 22.46", "Al 5.96 3.27 22.47", "Al 3.96 1.26 22.48", "Al 1.96 -0.73 22.48", "Al 5.95 5.29 24.44", "Al 3.95 3.26 24.45", "Al 1.96 -2.70 24.47", "Al 5.95 1.25 24.48", "Al 3.96 -0.73 24.52", "Al 3.95 5.30 26.38", "Al 5.95 3.27 26.40", "Al 3.95 1.20 26.50", "Al 3.95 -2.69 26.52", "Al 5.95 -0.73 26.60", "Al 3.95 3.32 28.22", "Al 1.95 -2.78 28.39", "Al 5.94 5.25 28.49", "Al 5.94 1.24 28.50", "Al 3.94 -0.85 29.19", "Al 3.94 1.84 30.31", "Al 3.94 4.84 30.45"]}, "run_times": ["search for the boundary's low forms, on the learned potential NEP89 (in LAMMPS) and the learned potential PET-MAD, 2 runs: 335 to 425 s each on 16 vCPUs (Intel Xeon).", "r²SCAN relaxation of the bulk, in our DFT code (1 atoms): 8 s on 16 vCPUs (AMD EPYC).", "r²SCAN relaxation of one form of the boundary, with single points of it and of the perfect crystal, in our DFT code, 2 runs (142 to 152 atoms): 138 to 187 s each on 32 vCPUs (AMD EPYC, Intel Xeon).", "r²SCAN relaxation of one form of the boundary, with single points of it and of the perfect crystal, in our DFT code (75 atoms): 185 s on 16 vCPUs (AMD EPYC).", "r²SCAN single points of the bicrystal and the perfect crystal, in our DFT code (75 atoms): 276 s on 16 vCPUs (AMD EPYC).", "search for the weakest cut, on the learned potential PET-MAD (75 atoms): 48 s on 16 vCPUs (Intel Xeon).", "r²SCAN relaxation and single point of the cleaved cell, in our DFT code, 2 runs (36 to 75 atoms): 51 to 724 s each on 16 vCPUs (AMD EPYC, Intel Xeon).", "PBEsol relaxation of the bulk, in our DFT code (1 atoms): 8 s on 16 vCPUs (AMD EPYC).", "PBEsol single points of the bicrystal and the perfect crystal, in our DFT code (75 atoms): 1,277 s on 16 vCPUs (Intel Xeon).", "PBEsol single point of the cleaved cell, in our DFT code (75 atoms): 114 s on 16 vCPUs (AMD EPYC).", "RPBE relaxation of the bulk, in our DFT code (1 atoms): 9 s on 16 vCPUs (AMD EPYC).", "RPBE single points of the bicrystal and the perfect crystal, in our DFT code (75 atoms): 450 s on 16 vCPUs (Intel Xeon).", "RPBE single point of the cleaved cell, in our DFT code (75 atoms): 301 s on 16 vCPUs (Intel Xeon Platinum 8488C).", "r²SCAN single points of the bicrystal and the perfect crystal, in our DFT code, 2 runs (142 to 152 atoms): 323 to 344 s each on 32 vCPUs (AMD EPYC 9755).", "search for the perfect crystal's weakest flat cut, on the learned potential PET-MAD (36 atoms): 23 s on 8 vCPUs (AMD EPYC).", "r²SCAN relaxation and single point of the cleaved cell, in our DFT code (8 atoms): 25 s on 8 vCPUs (AMD EPYC)."]}